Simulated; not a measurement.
{"formula": "MgPdRh2O6", "space_group": "Cmmm", "property": "magnetocrystalline anisotropy and orbital moments", "method": {"name": "r²SCAN with spin–orbit coupling, by second variation with a local stand-in for r²SCAN's exchange–correlation kernel in the spins' response", "program": "dft", "known_error": "On 20 ferromagnetic metals in our tests, given their measured structures and orders, it had the measured easy direction for 15 and the anisotropy constant within a factor of two for 10, but another order can reverse its sign."}, "notes": ["These values belong to the calculated collinear order, which may well not be the real one, and another order would have others.", "The finest k-mesh has 3,456 points, with 71 empty bands and a smearing of 0.1 eV.", "An element's sites are numbered as they come in the structure.", "The remaining notes are on the crystal's structure and ground state.", "Without a U, r²SCAN can turn an insulating oxide or halide with moments into a metal.", "r²SCAN can give a metal moments that are too large, or that the real one lacks, and can choose the wrong order."], "caution": "The crystal's structure or ground state is in some doubt; see the notes after the results.", "values": {"anisotropy_constant_MJ_per_m3": null}, "structure": {"cell": {"a": 7.107, "b": 9.916, "c": 3.11}, "sites": [["Mg", "2a", 0, 0, 0], ["Pd", "2b", 0.5, 0, 0], ["Rh", "4f", 0.25, 0.25, 0.5], ["O", "4j", 0, 0.1523, 0.5], ["O", "8p", 0.2018, 0.3683, 0]], "relaxed_in": "r²SCAN", "starting_structure": "a calculated one from the Open Quantum Materials Database"}, "ground_state": {"method": "r²SCAN", "program": "dft", "energy_above_hull_meV_per_atom": 60, "magnetic_order": "ferromagnetic"}, "notes_on_the_results": {"notes": ["None of the figures below is given as a value, since it is an oxide or a halide that comes out as a metal, which is often false and then spoils the anisotropy.", "Spin–orbit coupling is added to the collinear state by second variation. In r²SCAN the spin moments within atomic spheres are Rh 0.42, O1 0.11, O2 0.08 μB. The net spin moment gives μ₀M = 0.17 T.", "The easiest direction comes out as c. Spins along b cost 0.165 meV per magnetic atom more, and along a, the hardest, 0.335. The barrier between the first two is K = 0.48 MJ/m³, to within about 0.25 from the k-points and their smearing.", "Orbital moments within atomic spheres, in second variation, with the spins along c and then along b, and positive where parallel to the atom's spin: Pd 0.015 and −0.008; Rh 0.048 and 0.057; O1 0.001 and 0.008; O2 0.007 and 0.004 μB.", "The remaining notes are on the crystal's structure and ground state.", "The ground state leaves out spin–orbit coupling, which is strong on Rh, and can change or remove the moments, and with them the order and any gap."]}, "run_times": {"this_property": ["r²SCAN single point with force-theorem magnetic anisotropy, 2 runs (10 atoms, 432 k-points, spin-polarised): 30 s and 74 s (3,456-point k-mesh for the non-self-consistent bands) on 16 vCPUs (AMD EPYC).", "pymatgen, Ewald sums of magnetic dipoles: 2 s on 4 vCPUs (AMD EPYC).", "Together these used 28 vCPU-minutes."]}}